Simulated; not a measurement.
{"formula": "TiCo4Zn", "space_group": "F-43m", "property": "Bader charges", "method": {"name": "r²SCAN, with Bader's analysis of the density", "program": "our DFT code", "known_error": "In our tests on over 100 crystals, our DFT code's and VASP's mean charges of an element differed by 0.01 e in the median, and by about 0.3 e at most, in perchlorates, where our DFT code's match a calculation with all the electrons."}, "notes": ["A Bader charge is not an oxidation state: in a salt it's usually smaller, and in an alloy it also counts how the atoms share the space.", "Our own script averages the atoms' charges, and gives any maximum of the density on a bond between two like atoms of a non-metal or metalloid to those atoms.", "Electrons between the atoms, as in an electride, count as an atom's unless the density has a maximum there.", "The remaining notes are on the crystal's structure and ground state.", "r²SCAN puts the magnetic metals Cr, Fe and Co too low in energy beside many of their compounds, so one that has been made can seem unstable, most of all where that element is among its competing phases.", "r²SCAN can give a metal moments that are too large, or that the real one lacks, and can choose the wrong order."], "values": {"mean_charges_e": {"Ti": 1.41, "Co": -0.38, "Zn": 0.11}, "mean_basin_volumes_Å3": {"Ti": 10.1, "Co": 12.6, "Zn": 12.9}}, "structure": {"cell": {"a": 6.644}, "sites": [["Ti", "4a", 0, 0, 0], ["Co", "16e", 0.6252, 0.6252, 0.6252], ["Zn", "4c", 0.25, 0.25, 0.25]], "relaxed_in": "r²SCAN", "starting_structure": "a calculated one from the Alexandria database"}, "ground_state": {"method": "r²SCAN", "program": "our DFT code", "energy_above_hull_meV_per_atom": 66, "magnetic_order": "ferrimagnetic"}, "run_times": {"this_property": ["Our DFT code, r²SCAN single point with Bader charges (6 atoms, 11×11×11 k-mesh, spin-polarised): 83 s on 4 vCPUs (Intel Xeon)."]}}